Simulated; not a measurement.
{"formula": "CaV2O6", "space_group": "C2/m", "property": "surface energy and band edges", "of": {"face": "(1 1 1)", "termination": "O, with O at 0.37 Å and O at 0.52 Å beneath it as cut"}, "method": {"name": "r²SCAN on a slab, with HSE06 for the band edges that are marked so", "program": "dft", "known_error": "In our tests on ten faces, ionisation energies were on average 0.4 eV off in HSE06 and 0.8 in r²SCAN, and up to 1.1 and 1.7 too low (MgO), and seven faces' affinities 0.3 and 0.4 eV off on average, and up to 0.9 and 1.2; the surface energy is untested."}, "notes": ["The band edges are the crystal's own, and leave out the face's states in the gap.", "The cut breaks 4.7 Ca–O (2.35 Å) and 4.7 V–O (1.90 Å) bonds per nm², for the two new faces together.", "The slab is bare and stoichiometric. A learned potential (PET-OMat) chose its cut and starting positions, from which r²SCAN relaxed it, with its middle held. A reconstruction may have been missed.", "The remaining notes are on the crystal's structure and ground state.", "In our tests on thirteen oxides of pentavalent V, the gap in r²SCAN was from 13% narrower than the measured one to 30% wider, and more often wider."], "caution": "The crystal's structure or ground state is in some doubt; see the notes after the results.", "structure": {"cell": {"a": 10.114, "b": 3.636, "c": 7.132, "beta": 103.49}, "sites": [["Ca", "2a", 0, 0, 0], ["V", "4i", 0.2363, 0, 0.6712], ["O", "4i", 0.0903, 0, 0.7284], ["O", "4i", 0.246, 0, 0.3964], ["O", "4i", 0.3601, 0, 0.8739]], "relaxed_in": "r²SCAN", "starting_structure": "a calculated one from the Materials Project", "slab": {"atoms": 54, "thickness_A": 17.8, "surface_cell": {"a": 5.37, "b": 8.01, "gamma": 92.4}}}, "values": {"surface_energy_J_per_m2": 0.52, "ionisation_energy_eV": 7.97, "electron_affinity_eV": 4.77, "ionisation_energy_hse06_eV": 8.79, "electron_affinity_hse06_eV": 4.28, "gap_at_face_eV": 3.01, "filled_surface_states_above_valence_top_eV": 0.19, "tensile_surface_stress_averaged_over_directions_N_per_m": 0.7, "outer_atoms_move_out_from_slab_middle_A": {"O": -0.03}}, "ground_state": {"method": "r²SCAN", "program": "dft", "energy_above_hull_meV_per_atom": 0, "magnetic_order": "none"}, "notes_on_the_results": {"notes": ["The remaining notes are on the crystal's structure and ground state.", "Only estimates put some other structures of this formula higher, so one may still be lower. They rest partly on a stored DFT result in the DFT code's r²SCAN, and partly on a structure that a learned potential relaxed, and DFT didn't."]}, "run_times": {"this_property": ["The learned potential PET-OMat, first guess at the structure, which DFT may not use (9 atoms): 9 s on 4 vCPUs (Intel Xeon).", "The learned potential PET-OMat, screening and relaxations of candidate slabs, 3 runs (at most 128 atoms): from 67 s (1 face) to 5.8 min (14 faces) on 16 vCPUs, summing to 8.4 min.", "r²SCAN relaxation in a fixed cell, 6 runs (cell with vacuum): from 73 s (27 atoms, 15 k-points, 5 steps) to 5.8 min (81 atoms, 6 k-points, 9 steps) on 16 vCPUs, summing to 16 min.", "r²SCAN single point, 7 runs: from 5 s (9 atoms, 108 k-points) to 1.8 min (54 atoms, 4 k-points, cell with vacuum) on 4 vCPUs, summing to 2.8 min.", "r²SCAN single point, 5 runs (cell with vacuum): from 14 s (36 atoms, 12 k-points) to 46 s (54 atoms, 12 k-points) on 16 vCPUs, summing to 3.0 min.", "r²SCAN single point with band energies, 3 runs (cell with vacuum): from 87 s (45 atoms, 18 k-points, bands at 32 k-points) to 2.9 min (81 atoms, 6 k-points, bands at 17 k-points) on 16 vCPUs, summing to 5.8 min.", "r²SCAN single point with band energies, 2 runs (9 atoms, bands at 1 k-point): 3 s (50 k-points) and 3 s (60 k-points) on 4 vCPUs (AMD EPYC).", "HSE06 single point with band energies (9 atoms, 50 k-points, bands at 4 k-points): 18 s on 16 vCPUs (AMD EPYC).", "HSE06 single point, 3 runs (cell with vacuum): from 3.1 min (27 atoms, 8 k-points) to 12 min (54 atoms, 4 k-points) on 16 vCPUs (Intel Xeon), summing to 21 min.", "Together these used 15 vCPU-hours.", "These runs were for 3 cuts of its faces together."]}}